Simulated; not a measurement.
{"material": "amorphous In₃₅Sn₃₅Ge₃₀ oxide", "nominal_atomic_percent": {"Ge": 10.62, "In": 12.39, "O": 64.6, "Sn": 12.39}, "how_its_cells_were_made": "The learned potential PET-MAD-S 1.6 cooled 6 melts of about 97 atoms (starting temperature 3500 to 4000 K) at 78 to 88 K/ps, with its pressure corrected to DFT's, to 45% of their starting temperature, and then to 300 K in a few ps. VASP, in r²SCAN+rVV10 without spin, then relaxed each glass's atoms and volume at 0 K. Springs kept the hot anions from pairing. So fast a quench leaves more disorder than a real glass has, and the composition may really crystallise or unmix.", "cell": "Number 5 of 6. One cell's values scatter about the glass's.", "atoms_in_the_cell": {"Ge": 11, "In": 12, "O": 64, "Sn": 12}, "structure": {"method": "A learned potential's quench, last relaxed in r²SCAN+rVV10 by our DFT code.", "cubic_cell_side_angstrom": 10.699, "positions_angstrom": {"Ge": [[0.16, 8.06, 10.68], [5.69, 5.7, 9.75], [7.52, 0.62, 10.11], [2.53, 9.21, 3.4], [10.21, 3.72, 0.09], [5.72, 9.72, 8.58], [9.16, 10.48, 4.81], [2.06, 2.48, 7.79], [3.41, 7.68, 9.82], [2.64, 6.72, 6.06], [1.92, 5.46, 0.6]], "In": [[7.17, 4.35, 7.49], [8.12, 2.31, 1.78], [3.15, 10.28, 6.76], [0.54, 6.82, 3.67], [8.19, 7.74, 8.94], [0.77, 0.75, 1.63], [8.6, 9.12, 1.75], [3.71, 10.49, 0.32], [0.2, 8.29, 6.95], [6.11, 1.44, 6.08], [8.01, 6.12, 1.64], [5.04, 2.52, 9.9]], "O": [[10.06, 2.05, 0.66], [7.33, 5.82, 9.13], [9.17, 7.42, 3.06], [5.16, 10.62, 7.11], [10.54, 9.53, 0.94], [5.32, 4.25, 8.86], [5.71, 0.55, 9.61], [1.7, 4.14, 7.57], [2.4, 10.36, 4.74], [4.16, 8.46, 3.5], [1.47, 7.98, 5.23], [4.92, 7.08, 9.0], [1.26, 3.88, 0.33], [3.7, 8.26, 6.46], [8.89, 7.54, 0.29], [4.17, 5.8, 6.4], [7.81, 5.17, 3.68], [3.92, 1.94, 0.83], [1.45, 6.61, 7.42], [6.22, 2.81, 2.61], [4.02, 8.16, 0.73], [3.4, 1.93, 8.71], [6.59, 7.96, 2.15], [3.05, 5.91, 10.07], [10.35, 0.66, 6.01], [0.42, 1.84, 8.26], [8.9, 2.4, 3.71], [5.86, 5.7, 0.82], [8.08, 0.28, 1.04], [1.78, 8.36, 9.94], [9.26, 3.75, 6.57], [2.71, 10.53, 2.2], [9.33, 8.8, 5.55], [9.95, 5.9, 5.24], [7.19, 9.48, 9.69], [1.6, 8.09, 2.5], [1.31, 9.92, 7.62], [2.96, 5.42, 2.04], [8.89, 4.32, 1.13], [7.11, 6.07, 6.24], [7.95, 10.1, 3.52], [9.01, 0.62, 8.97], [6.53, 8.22, 4.91], [0.31, 4.81, 2.92], [6.57, 8.45, 7.6], [3.99, 3.26, 3.82], [10.14, 8.82, 9.12], [2.17, 5.68, 4.67], [1.81, 2.1, 2.97], [7.99, 0.6, 5.94], [4.01, 9.38, 9.16], [5.37, 10.62, 1.83], [9.53, 6.76, 7.65], [1.7, 0.48, 10.47], [10.54, 0.11, 3.58], [7.27, 2.29, 7.8], [2.5, 1.62, 6.28], [0.44, 6.42, 0.59], [5.14, 5.98, 3.75], [7.17, 2.35, 10.54], [5.2, 0.55, 4.37], [0.74, 3.26, 5.02], [6.18, 3.47, 5.74], [9.83, 4.23, 9.16]], "Sn": [[5.47, 7.28, 6.39], [4.53, 1.59, 2.7], [5.97, 9.54, 3.44], [9.16, 1.78, 7.27], [2.13, 4.05, 3.56], [1.14, 1.28, 4.76], [8.26, 7.08, 4.89], [4.69, 6.92, 2.11], [5.9, 4.22, 3.98], [10.67, 5.1, 7.52], [0.34, 10.7, 9.18], [9.66, 4.07, 4.33]]}}, "density": {"method": "The volume that VASP's r²SCAN+rVV10 gave after the learned potential's quench.", "known_error": "It was 4% from the measured density (root mean square) in 45 oxide glasses and dense films.", "g_per_cm3": 6.27}, "thermal_conductivity": {"method": "Calculated by the harmonic theory of Allen and Feldman, in r²SCAN+rVV10 without spin, by our plane-wave PAW DFT code. That relaxed the cell's atoms again at its volume, to 0.003 eV/Å, and found its force constants by perturbation theory, at 500 eV and Γ. They were interpolated to 4×4×4 wavevectors, with the long-ranged forces of the Born charges. A mode's diffusivity sums its couplings to the others by the heat flux, and we gave that sum's delta function a Gaussian's standard deviation of 1.1 meV, which is four spacings of the lower half of the modes. The modes have Bose–Einstein statistics, and the structure is frozen at every temperature. Anharmonicity, the long free paths of sound waves, any electrons' heat and a film's interfaces are left out.", "known_error": "It usually reads low, and it failed its check on films. For about 55 bulk oxide glasses at room temperature, it gave a median 0.8 of the measured value, and 0.65 to 1.1 for eight in ten. About a quarter of those were measured as diffusivities, which we multiplied by our own heat capacities. For 19 oxide and nitride films the median was 0.8 too, but that range was 0.5 to 1.6, and it predicted the changes between one laboratory's films no better than assuming none. In–Zn and In–Ga–Zn oxides read 0.45 to 0.75, and no oxide of Hf or Zr could be checked. Other temperatures are nearly unchecked, and the cold values can be much lower still, as Si₃N₄'s was at 100 K.", "at_300_k_w_per_m_k": 0.764, "along_x_y_and_z_at_300_k_w_per_m_k": [0.808, 0.785, 0.7], "by_temperature_w_per_m_k": {"100 K": 0.425, "150 K": 0.559, "200 K": 0.653, "250 K": 0.718, "300 K": 0.764, "400 K": 0.821, "500 K": 0.853, "600 K": 0.872}}, "dielectric_response": {"method": "Perturbation theory in r²SCAN+rVV10 by our DFT code, on a shifted 2×2×2 mesh, with the ions' part from the harmonic modes at Γ. One soft mode can dominate that part in a cell.", "known_error": "These weren't themselves checked against measurements. In 356 oxide cells both constants were a median 2% above those of a method in VASP, whose static constant erred by about 25% against measured oxides. That one was 1.6 to 1.8 times too high for five of nine films with much La or Zr, and only 0.4 to 0.6 of the four highest measured constants, those of Nb₂O₅, SrTa₂O₆, LaLuO₃ and a bismuth borate.", "electronic_dielectric_constant": 4.1, "static_dielectric_constant": 15.5, "mean_born_charges_e": {"Ge": 3.63, "In": 3.4, "O": -2.02, "Sn": 4.06}}, "run_times": ["r²SCAN+rVV10 relaxation, perturbation theory with a field and Allen–Feldman sums in our DFT code (99 atoms): 577 s on 16 vCPUs (AMD EPYC)."]}